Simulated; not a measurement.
{"formula": "WO(AsO4)", "space_group": "C2/c", "property": "refractive index and optical absorption", "method": {"name": "r²SCAN+U by independent particles, moved to HSE06's gap, without excitons, local fields, phonons or spin–orbit coupling", "program": "dft", "known_error": "We have no test on magnets, and in our tests on 54 other crystals with direct gaps over 1.2 eV, it missed the refractive index measured below the gap by 3% on average."}, "notes": ["In a magnet one shift for all transitions is crude, and those within an ion's own shell, which colour many such crystals, are missing. If p, d or f levels of W form a band edge, spin–orbit coupling mixes them, which can brighten a weak or forbidden transition, though not one that parity forbids, and can shrink the spread between polarisations.", "Spin–orbit coupling, which is left out, may change the gap and this spectrum.", "The onsets share the error of HSE06's gap. In our one test on a magnet of a 4d or 5d metal HSE06's gap was about 2 eV wider than the measured one, and in 44 magnetic insulators of 3d metals it missed by 0.7 eV on average.", "Coordinates of k are in the reciprocal axes of the conventional cell.", "The remaining notes are on the crystal's structure and ground state.", "The gap in r²SCAN+U may be too narrow, but a U on Mo or W can also open a gap in a crystal that is really a metal.", "The magnetic orders were compared without spin–orbit coupling, which is strong on W, and can change which is lowest.", "r²SCAN+U can choose the wrong magnetic order, or give one to a crystal that really has none.", "A U can give moments to a compound with one d electron that really has none, as it does the metal SrVO₃, and VO₂, whose ions really pair."], "caution": "Some of these results are doubtful; see the notes after them.", "values": {"refractive_index_at_long_wavelengths": 2.17, "electronic_permittivity": 4.7, "refractive_index_at_589_nm": 2.21, "refractive_index_at_589_nm_by_polarisation": {"along b": 2.08, "nearly perpendicular to the bc plane": 2.13, "at 8° from c": 2.41}, "birefringence_at_long_wavelengths": 0.258, "birefringence_at_589_nm": 0.333, "abbe_number": null, "onset_of_direct_absorption_at_1_per_μm_eV": 1.42, "onset_above_band_gap_eV": 0.34, "onset_of_direct_absorption_at_10_per_μm_eV": 3.83, "direct_absorption_at_589_nm_per_μm": 1.5, "efficiency_of_an_ideal_solar_cell_0.5_μm_thick_by_direct_absorption_percent": 19.0}, "structure": {"cell": {"a": 7.655, "b": 7.488, "c": 7.416, "beta": 120.37}, "sites": [["W", "4a", 0, 0, 0], ["As", "4e", 0, 0.3862, 0.25], ["O", "4e", 0, 0.9478, 0.25], ["O", "8f", 0.0261, 0.259, 0.4499], ["O", "8f", 0.1996, 0.4749, 0.8403]], "relaxed_in": "r²SCAN+U (U = 3 eV on W)", "starting_structure": "a calculated one from the Alexandria database"}, "ground_state": {"method": "r²SCAN+U", "program": "dft", "energy_above_hull_meV_per_atom": 88, "magnetic_order": "antiferromagnetic"}, "notes_on_the_results": {"notes": ["Every transition is moved down by 0.19 eV, which makes the least direct gap 1.12 eV, as in HSE06. The band gap in HSE06 is 1.08 eV, and without phonons nothing is absorbed between the two.", "The transition across r²SCAN+U's least direct gap, at the zone-boundary point k = (0.5, 0.5, 0), is forbidden or nearly so: its Kane energy 2|p|²/m is under 0.01 eV. The first transition at that point whose mean Kane energy is 1 eV or more lies 2.83 eV higher.", "Some polarisation reaches 1 per μm at 1.39 eV, and at 1.59 eV all of them do, a spread of 0.20 eV. The first polarisation lies at 16° from a and the last at 59° from a, 75° apart.", "Up to 8 eV, the mean ε₂, smoothed by 0.1 eV, has peaks of 0.43 at 1.6 eV, 0.75 at 2.9 eV and 7.7 at 4.4 eV.", "Light of 589 nm lies above the direct gap, so the index there is the real part of a complex one, which we haven't tested and which can change fast with the wavelength. The mean index rises by 0.1388 from 656 to 486 nm, for an Abbe number of 8.7, which doesn't count, since the crystal absorbs at or near those wavelengths.", "Sunlight (AM1.5G) offers 44.5 mA/cm² above the band gap of 1.08 eV, of which a film 500 nm thick on a mirror, with no reflection at its front, absorbs 26.6. With only the radiative loss of a perfect absorber with that gap, a film's efficiency would be 19.0%.", "HSE06 can hold up moments and open a false gap in a compound of a 4d or 5d metal that is really a metal, as many ruthenates and molybdates are."]}, "run_times": {"this_property": ["HSE06 single point with band energies, 2 runs (14 atoms, 45 k-points, spin-polarised): 43 s (bands at 8 k-points) and 59 s (bands at 6 k-points) on 16 vCPUs (AMD EPYC).", "PBEsol+U single point, 2 runs (14 atoms, 18 k-points, spin-polarised): 8 to 9 s each on 4 vCPUs (AMD EPYC).", "PBEsol+U search for the lowest filling of the orbitals (14 atoms, 18 k-points, spin-polarised, light settings): 32 s on 4 vCPUs (AMD EPYC).", "r²SCAN+U single point with independent-particle optics (14 atoms, 200 k-points, 100-point k-mesh for the optics, 110 bands, k·p interpolation between the k-points, spin-polarised): 48 s on 16 vCPUs (AMD EPYC).", "r²SCAN+U single point with independent-particle optics (14 atoms, 200 k-points, 1 k-point for the optics, 29 empty bands, spin-polarised): 40 s on 16 vCPUs (AMD EPYC).", "Together these used 54 vCPU-minutes."]}}